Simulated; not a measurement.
{"formula": "PtGe3P2", "space_group": "P1", "property": "relaxed structure and formation energy", "method": {"name": "r²SCAN", "program": "dft", "known_error": "On compounds other than oxides and halides in our tests, it missed measured formation enthalpies by 0.06 eV per atom and volumes by 1.6% on average. Its competing phases and elements may have used any of our builds. Put on one zero, their energies agreed within 0.13 meV per atom in nine of ten, but about one magnetic run in fifty ended in another state."}, "notes": ["A learned potential took the relaxation's first steps, and DFT finished it. No distortion of lower symmetry was looked for, except any that an order of spins or orbitals brings, so the crystal may be unstable against one.", "The values with spin–orbit coupling rest on a further run, with no atom moved. All the others leave it out.", "The hull is built from a list of measured and predicted phases of these elements, in the same method. Most of those were relaxed by a learned potential and then loosely by DFT, which in a few left the potential's cell as it was.", "In our tests the cohesive energies of 22 transition metals missed by 0.4 eV per atom on average, and a compound carries its elements' errors in proportion.", "A label such as Pt1 counts that element's sites, in the structure's order.", "The formation energy is relative to fcc Pt, diamond Ge and black P (measured enthalpies usually start from red P or else from white P, which lies higher).", "Our list of phases has no other structure of this formula, so none was compared."], "caution": "Some of these results are doubtful; see the notes after them.", "structure": {"cell": {"a": 5.017, "b": 5.652, "c": 8.308, "alpha": 91.63, "beta": 93.28, "gamma": 108.49}, "sites": [["Pt", "1a", 0, 0, 0], ["Pt", "1a", 0.1477, 0.2831, 0.4434], ["Ge", "1a", 0.2032, 0.7261, 0.8415], ["Ge", "1a", 0.3245, 0.0293, 0.2495], ["Ge", "1a", 0.5024, 0.2961, 0.6769], ["Ge", "1a", 0.7044, 0.6121, 0.1135], ["Ge", "1a", 0.8173, 0.8826, 0.5189], ["Ge", "1a", 0.8197, 0.2447, 0.1978], ["P", "1a", 0.3332, 0.3879, 0.9247], ["P", "1a", 0.4353, 0.6684, 0.3334], ["P", "1a", 0.6516, 0.968, 0.7687], ["P", "1a", 0.9486, 0.5424, 0.6035]], "relaxed_in": "r²SCAN", "before_relaxation": {"source": "a calculated one from the Alexandria database", "space_group": "P1", "cell": {"a": 5.056, "b": 5.699, "c": 8.387, "alpha": 91.54, "beta": 93.31, "gamma": 108.49}, "sites": [["Pt", "1a", 0, 0, 0], ["Pt", "1a", 0.1487, 0.2822, 0.4449], ["Ge", "1a", 0.2031, 0.7245, 0.8428], ["Ge", "1a", 0.3243, 0.0282, 0.2506], ["Ge", "1a", 0.5029, 0.2942, 0.6782], ["Ge", "1a", 0.705, 0.6126, 0.1152], ["Ge", "1a", 0.8174, 0.8804, 0.5197], ["Ge", "1a", 0.8222, 0.2439, 0.1989], ["P", "1a", 0.334, 0.3859, 0.9263], ["P", "1a", 0.4338, 0.6662, 0.3343], ["P", "1a", 0.6533, 0.9653, 0.7703], ["P", "1a", 0.9502, 0.54, 0.6044]]}}, "values": {"formation_energy_eV_per_atom": -0.316, "energy_above_hull_meV_per_atom": 81, "cohesive_energy_eV_per_atom": 4.33, "band_gap_eV": 0.18, "gap_is_direct": false, "least_direct_gap_eV": 0.65, "density_g_per_cm3": 7.08, "volume_Å3_per_atom": 18.57, "magnetic_order": "none", "formation_energy_with_spin_orbit_eV_per_atom": -0.313, "band_gap_with_spin_orbit_eV": 0.18, "least_direct_gap_with_spin_orbit_eV": 0.66, "dimensions_of_bonding": 3, "is_polar": true, "nearest_neighbours_Å": {"Ge–P": 2.32, "Pt–P": 2.42, "Ge–Ge": 2.44}, "neighbours": {"Pt1 and Pt2": "2 P at 2.42 to 2.49 Å and 4 Ge at 2.47 to 2.54 Å", "Ge1": "3 P (2 at 2.32 and 1 at 2.36 Å) and 1 Pt at 2.49 Å [GeP₃, with angles of 96, 98 and 106°]", "Ge2": "1 P at 2.39 Å, 1 Ge at 2.46 Å and 2 Pt at 2.51 and 2.53 Å [1 more P at 3.41 Å]", "Ge3 and Ge5": "3 P at 2.34 to 2.38 Å and 1 Pt at 2.47 to 2.54 Å [GeP₃, with angles of 95 to 120°]", "Ge4": "2 P at 2.36 and 2.40 Å, 1 Ge at 2.44 Å and 1 Pt at 2.47 Å [1 more P at 3.59 Å]", "Ge6": "2 Ge at 2.44 and 2.46 Å and 2 Pt at 2.50 and 2.51 Å", "P1, P3 and P4": "3 Ge at 2.32 to 2.38 Å and 1 Pt at 2.42 to 2.49 Å", "P2": "3 Ge (1 at 2.37, 1 at 2.39 and 1 at 2.40 Å) and 1 Pt at 2.44 Å"}, "shortest_distances_of_other_pairs_Å": {"Pt–Pt": 3.91}, "lowest_mixture_of_other_formulas": [{"formula": "PtP2", "space_group": "Pa-3", "share_of_atoms": 0.5, "formation_energy_eV_per_atom": -0.794, "structure_is_from": "the Materials Project"}, {"formula": "Ge", "share_of_atoms": 0.5}], "energy_above_that_mixture_meV_per_atom": 81}, "notes_on_the_results": {"notes": ["With a gap as narrow as this crystal's, r²SCAN can put the wrong valley lowest, as it does in Ge.", "Through their 3 P, Ge1, Ge3 and Ge5 each share corners with 6 Ge (Ge–P–Ge 95 to 120°). Through its 1 P, Ge2 shares corners with 2 Ge (Ge–P–Ge 96 to 100°). Through its 2 P, Ge4 shares corners with 4 Ge (Ge–P–Ge 97 to 112°). That count leaves out Pt.", "The relaxed crystal is itself among the listed phases, one built by analogy with a form of PtSi₃P₂.", "No moments survive from a start with parallel spins.", "The band gap is indirect, from a point near k = (−0.59, 0.33, 0.2) to Γ. The least direct gap lies at a point near k = (0.31, 0.06, −0.53). Here k is in the reciprocal axes of the conventional cell.", "In r²SCAN, a gap as narrow as this crystal's is often half the real one, or less."]}, "run_times": {"relaxation_and_ground_state": ["The learned potential PET-MAD, first guess at the structure, which DFT may not use (12 atoms): 11 s on 4 vCPUs (AMD EPYC).", "r²SCAN single point, 3 runs (12 atoms): from 16 s (60 k-points, light settings) to 29 s (48 k-points, spin-polarised) on 4 vCPUs (AMD EPYC), summing to 62 s.", "r²SCAN single point, 3 runs (12 atoms): from 12 s (192 k-points) to 14 s (180 k-points) on 16 vCPUs (AMD EPYC), summing to 38 s.", "r²SCAN relaxation (12 atoms, 90 k-points, 6 steps): 19 s on 16 vCPUs (AMD EPYC).", "r²SCAN single point with band energies, 5 runs (12 atoms, 108 k-points): from 7 s (bands at 15 k-points) to 35 s (bands at 320 k-points) on 16 vCPUs (AMD EPYC), summing to 79 s.", "r²SCAN+SOC single point with band energies (12 atoms, 60 k-points, bands at 14 k-points): 20 s on 16 vCPUs (AMD EPYC).", "Together these used 46 vCPU-minutes."]}}